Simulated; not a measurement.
{"series": "Permittivity and gap: perovskite AZrO₃ with 2 Y for A and 1 A vacancy in 8 formula units, in the lowest arrangement found, stress-free", "what_changes": "A", "about": "These values are gathered from the members' own records, and the series may have further members that aren't given here. A pair of members is compared in the methods that have both. The methods disagree on it if two put it in opposite orders, each by more than any stated margin, and it's otherwise too close to tell if one is within that margin. Signs are counted likewise. A percentage is null where the mean size is within the margin. Agreement between methods doesn't show that they're right.", "quantities": [{"quantity": "1000 over the mean static permittivity", "methods_and_checks": ["DFT in VASP at 0 K, in small ordered cells, from structures that the learned potential PET-MAD proposed. Each functional has its own relaxations. A ferroelectric cell's permittivity is that of one frozen domain. So a dopant or strain that makes it more polar can lower it here, and yet raise it at room temperature, by bringing the Curie point nearer. No such permittivity has a check against measurements. Of the checks against measurements that bear on such cells, r²SCAN+rVV10 passed 2 and missed 1, as the members' records say. It missed the check of changes with doping and alloying. A doped cell is one arrangement in one shape of cell, either of which can decide the sign of a change."], "members": [{"member": "Ba", "note": "As the cell repeats, its added Y atoms form endless rows of sites under 4 Å apart. By formal charges, its ions' shifts give a polarisation in µC/cm² of 18.8 in r²SCAN+rVV10, 20.3 in PBEsol and 20.3 in the LDA. Its own record lists a doubt.", "r²SCAN+rVV10": 32.7, "PBEsol": 30.9, "LDA": 34.1}, {"member": "Sr", "note": "As the cell repeats, its added Y atoms form endless rows of sites under 4 Å apart. By formal charges, its ions' shifts give a polarisation in µC/cm² of 12.9 in r²SCAN+rVV10, 13.4 in PBEsol and 13.6 in the LDA. Its own record lists a doubt.", "r²SCAN+rVV10": 34.9, "PBEsol": 33.0, "LDA": 36.8}], "agreement": {"margin": 0.5, "all methods": {"on_each_member's_sign": {"agree": 2, "disagree": 0}, "on_each_pair's_order": {"agree": 1, "disagree": 0}}, "PBEsol against r²SCAN+rVV10": {"on_each_member's_sign": {"agree": 2, "disagree": 0}, "on_each_pair's_order": {"agree": 1, "disagree": 0}, "mean_difference": -1.85, "mean_absolute_difference_as_percent_of_the_mean_size": 5.5, "mean_absolute_difference_in_changes_between_members_as_percent_of_their_mean_size": 4.5}, "LDA against r²SCAN+rVV10": {"on_each_member's_sign": {"agree": 2, "disagree": 0}, "on_each_pair's_order": {"agree": 1, "disagree": 0}, "mean_difference": 1.65, "mean_absolute_difference_as_percent_of_the_mean_size": 4.9, "mean_absolute_difference_in_changes_between_members_as_percent_of_their_mean_size": 22.7}}}, {"quantity": "the permittivity between fields of ±1 MV/cm along the most polarisable axis", "methods_and_checks": ["DFT in VASP at 0 K, in small ordered cells, from structures that the learned potential PET-MAD proposed. Each functional has its own relaxations. For such cells it has no check against measurements. A doped cell is one arrangement in one shape of cell, either of which can decide the sign of a change."], "members": [{"member": "Ba", "note": "As the cell repeats, its added Y atoms form endless rows of sites under 4 Å apart. Its own record lists a doubt.", "r²SCAN+rVV10": 32.8, "PBEsol": 35.1, "LDA": 31.4}, {"member": "Sr", "note": "As the cell repeats, its added Y atoms form endless rows of sites under 4 Å apart. Its own record lists a doubt.", "r²SCAN+rVV10": 31.7, "PBEsol": 33.8, "LDA": 29.9}], "agreement": {"margin": 0.9, "all methods": {"on_each_member's_sign": {"agree": 2, "disagree": 0}, "on_each_pair's_order": {"agree": 1, "disagree": 0}}, "PBEsol against r²SCAN+rVV10": {"on_each_member's_sign": {"agree": 2, "disagree": 0}, "on_each_pair's_order": {"agree": 1, "disagree": 0}, "mean_difference": 2.2, "mean_absolute_difference_as_percent_of_the_mean_size": 6.8, "mean_absolute_difference_in_changes_between_members_as_percent_of_their_mean_size": 18.2}, "LDA against r²SCAN+rVV10": {"on_each_member's_sign": {"agree": 2, "disagree": 0}, "on_each_pair's_order": {"agree": 1, "disagree": 0}, "mean_difference": -1.6, "mean_absolute_difference_as_percent_of_the_mean_size": 5.0, "mean_absolute_difference_in_changes_between_members_as_percent_of_their_mean_size": 36.4}}}, {"quantity": "the gap, in eV", "methods_and_checks": ["DFT in VASP at 0 K, in small ordered cells, from structures that the learned potential PET-MAD proposed. Each functional has its own relaxations, but for the hybrids and any G₀W₀, which are on the r²SCAN+rVV10 structures. Of the checks against measurements that bear on such cells, HSE06 passed 1 and missed none, as the members' records say. A doped cell is one arrangement in one shape of cell, either of which can decide the sign of a change."], "members": [{"member": "Ba", "note": "As the cell repeats, its added Y atoms form endless rows of sites under 4 Å apart. Its own record lists a doubt.", "r²SCAN+rVV10": 4.03, "PBEsol": 3.51, "LDA": 3.51, "HSE06": 5.07, "dielectric-dependent hybrid": 5.43}, {"member": "Sr", "note": "As the cell repeats, its added Y atoms form endless rows of sites under 4 Å apart. Its own record lists a doubt.", "r²SCAN+rVV10": 4.37, "PBEsol": 3.81, "LDA": 3.83, "HSE06": 5.46, "dielectric-dependent hybrid": 5.87}], "agreement": {"margin": 0.02, "all methods": {"on_each_member's_sign": {"agree": 2, "disagree": 0}, "on_each_pair's_order": {"agree": 1, "disagree": 0}}, "PBEsol against r²SCAN+rVV10": {"on_each_member's_sign": {"agree": 2, "disagree": 0}, "on_each_pair's_order": {"agree": 1, "disagree": 0}, "mean_difference": -0.54, "mean_absolute_difference_as_percent_of_the_mean_size": 12.9, "mean_absolute_difference_in_changes_between_members_as_percent_of_their_mean_size": 11.8}, "LDA against r²SCAN+rVV10": {"on_each_member's_sign": {"agree": 2, "disagree": 0}, "on_each_pair's_order": {"agree": 1, "disagree": 0}, "mean_difference": -0.53, "mean_absolute_difference_as_percent_of_the_mean_size": 12.6, "mean_absolute_difference_in_changes_between_members_as_percent_of_their_mean_size": 5.9}, "HSE06 against r²SCAN+rVV10": {"on_each_member's_sign": {"agree": 2, "disagree": 0}, "on_each_pair's_order": {"agree": 1, "disagree": 0}, "mean_difference": 1.06, "mean_absolute_difference_as_percent_of_the_mean_size": 25.4, "mean_absolute_difference_in_changes_between_members_as_percent_of_their_mean_size": 14.7}, "dielectric-dependent hybrid against r²SCAN+rVV10": {"on_each_member's_sign": {"agree": 2, "disagree": 0}, "on_each_pair's_order": {"agree": 1, "disagree": 0}, "mean_difference": 1.45, "mean_absolute_difference_as_percent_of_the_mean_size": 34.5, "mean_absolute_difference_in_changes_between_members_as_percent_of_their_mean_size": 29.4}}}]}